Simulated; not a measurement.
{"formula": "RbAu4In2", "space_group": "I4/mcm", "property": "relaxed structure and formation energy", "method": {"name": "r²SCAN", "program": "dft", "known_error": "On alloys and other crystals with few anions or none in our tests, it missed measured formation enthalpies by 0.05 eV per atom and volumes by 1.5% on average. Its competing phases and elements may have used any of our builds. Put on one zero, their energies agreed within 0.13 meV per atom in nine of ten, but about one magnetic run in fifty ended in another state."}, "notes": ["A learned potential took the relaxation's first steps, and DFT finished it. No distortion of lower symmetry was looked for, except any that an order of spins or orbitals brings, so the crystal may be unstable against one.", "The values with spin–orbit coupling rest on a further run, with no atom moved. All the others leave it out.", "The hull is built from a list of measured and predicted phases of these elements, in the same method. Most of those were relaxed by a learned potential and then loosely by DFT, which in a few left the potential's cell as it was.", "In our tests the cohesive energies of 22 transition metals missed by 0.4 eV per atom on average, and a compound carries its elements' errors in proportion.", "The states at the Fermi level are averaged over about 0.1 eV.", "The formation energy is relative to bcc Rb, fcc Au and tetragonal In.", "Our list of phases has no other structure of this formula, so none was compared."], "values": {"formation_energy_eV_per_atom": -0.309, "energy_above_hull_meV_per_atom": 2, "cohesive_energy_eV_per_atom": 3.06, "band_gap_eV": 0.0, "states_at_fermi_level_per_eV_per_atom": 0.28, "unenhanced_sommerfeld_coefficient_mJ_per_K2_per_mol_of_atoms": 0.65, "density_g_per_cm3": 11.05, "volume_Å3_per_atom": 23.68, "magnetic_order": "none", "formation_energy_with_spin_orbit_eV_per_atom": -0.31, "band_gap_with_spin_orbit_eV": 0.0, "states_at_fermi_level_with_spin_orbit_per_eV_per_atom": 0.27, "dimensions_of_bonding": 3, "is_polar": false, "nearest_neighbours_Å": {"Au–Au": 2.76, "Au–In": 2.8, "Rb–Au": 3.46}, "neighbours": {"Rb": "8 Au at 3.46 Å, 8 In at 4.02 Å and 2 Rb at 4.18 Å", "Au": "4 Au (1 at 2.76, 1 at 2.84 and 2 at 3.06 Å), 4 In (1 at 2.80, 1 at 2.95 and 2 at 2.96 Å) and 2 Rb at 3.46 Å", "In": "8 Au (2 at 2.80, 2 at 2.95 and 4 at 2.96 Å), 1 In at 3.55 Å and 4 Rb at 4.02 Å"}, "lowest_mixture_of_other_formulas": [{"formula": "RbAu3In2", "space_group": "Cmcm", "share_of_atoms": 0.643, "formation_energy_eV_per_atom": -0.35, "structure_is_by_analogy": true}, {"formula": "RbAu5", "space_group": "P6/mmm", "share_of_atoms": 0.214, "formation_energy_eV_per_atom": -0.215, "structure_is_from": "the Materials Project"}, {"formula": "AuIn", "space_group": "Cmcm", "share_of_atoms": 0.143, "formation_energy_eV_per_atom": -0.28, "structure_is_from": "our own calculations"}], "energy_above_that_mixture_meV_per_atom": 2}, "measured": ["Measured at an unlisted temperature: a = 8.835 Å and c = 8.274 Å (Li and Corbett, Journal of the American Chemical Society, 2006; COD 4110909). The relaxed volume is 2.7% larger. In the measured cell, the relaxed fractional coordinates put every atom within 0.01 Å of its measured place.", "Measured: volume 23.06 Å³/atom (293 K, diffraction)."], "structure": {"cell": {"a": 8.911, "c": 8.351}, "sites": [["Rb", "4a", 0, 0, 0.25], ["Au", "16l", 0.1523, 0.6523, 0.165], ["In", "8h", 0.359, 0.859, 0]], "relaxed_in": "r²SCAN", "before_relaxation": {"source": "a measured one from the Crystallography Open Database", "space_group": "I4/mcm", "cell": {"a": 8.835, "c": 8.274}, "sites": [["Rb", "4a", 0, 0, 0.25], ["Au", "16l", 0.152, 0.652, 0.1655], ["In", "8h", 0.359, 0.859, 0]]}}, "notes_on_the_results": {"notes": ["The relaxed crystal is itself among the listed phases, one from the Materials Project, and the Materials Project or the COD lists a sample in its space group.", "No lower state came from starting with parallel spins.", "Its electrons could fill whole bands, but these overlap the next by at least 1.13 eV."]}, "run_times": {"relaxation_and_ground_state": ["r²SCAN single point, 5 runs (14 atoms): from 10 s (5×5×5 k-mesh, light settings) to 30 s (5×5×5 k-mesh, spin-polarised, light settings) on 4 vCPUs, summing to 99 s.", "r²SCAN relaxation (14 atoms, 5×5×5 k-mesh, 5 steps): 12 s on 16 vCPUs (AMD EPYC).", "r²SCAN single point with band energies (14 atoms, 192 k-points, bands at 95 k-points): 17 s on 16 vCPUs (AMD EPYC).", "r²SCAN single point with density of states (14 atoms, 4×4×4 k-mesh, 8×8×8 k-mesh for the density of states): 13 s on 16 vCPUs (AMD EPYC).", "r²SCAN+SOC single point with density of states (14 atoms, 4×4×4 k-mesh, 8×8×8 k-mesh for the density of states): 28 s on 16 vCPUs (AMD EPYC).", "Together these used 25 vCPU-minutes."]}}